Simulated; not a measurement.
{"formula": "Y8SiTe3Se3", "space_group": "R-3m", "property": "relaxed structure and formation energy", "method": {"name": "r²SCAN+rVV10", "program": "dft"}, "notes": ["A learned potential took the relaxation's first steps, and DFT finished it. No distortion of lower symmetry was looked for, except any that an order of spins or orbitals brings, so the crystal may be unstable against one.", "The values with spin–orbit coupling rest on a further run, with no atom moved. All the others leave it out.", "The hull is built from a list of measured and predicted phases of these elements, in the same method. Most of those were relaxed by a learned potential and then loosely by DFT, which in a few left the potential's cell as it was.", "In our tests the cohesive energies of 22 transition metals missed by 0.4 eV per atom on average, and a compound carries its elements' errors in proportion.", "The states at the Fermi level are averaged over about 0.1 eV.", "A label such as Y1 counts that element's sites, in the structure's order.", "The formation energy is relative to hcp Y (ferromagnetic in r²SCAN+rVV10, unlike the real metal; the moments lower that metal by about 40 meV per Y atom), diamond Si, trigonal Te and trigonal Se.", "Our list of phases has no other structure of this formula, so none was compared."], "values": {"formation_energy_eV_per_atom": -1.576, "energy_above_hull_meV_per_atom": 63, "cohesive_energy_eV_per_atom": 5.25, "band_gap_eV": 0.0, "states_at_fermi_level_per_eV_per_atom": 0.46, "unenhanced_sommerfeld_coefficient_mJ_per_K2_per_mol_of_atoms": 1.08, "density_g_per_cm3": 5.46, "volume_Å3_per_atom": 27.54, "magnetic_order": "none", "formation_energy_with_spin_orbit_eV_per_atom": -1.572, "band_gap_with_spin_orbit_eV": 0.0, "states_at_fermi_level_with_spin_orbit_per_eV_per_atom": 0.46, "dimensions_of_bonding": 3, "is_polar": false, "nearest_neighbours_Å": {"Y–Si": 2.81, "Y–Se": 2.83, "Y–Te": 3.06}, "neighbours": {"Y1": "3 Se at 2.83 Å and 3 Te at 3.10 Å [YSe₃Te₃ octahedron, angles 84 to 94°]", "Y2": "1 Si at 2.81 Å, 2 Se at 2.86 Å and 2 Te at 3.06 Å", "Si": "6 Y at 2.81 Å [octahedron]", "Te": "6 Y (4 at 3.06 and 2 at 3.10 Å)", "Se": "6 Y (2 at 2.83 and 4 at 2.86 Å)"}, "shortest_distances_of_other_pairs_Å": {"Y–Y": 3.88}, "lowest_mixture_of_other_formulas": [{"formula": "Y6SiTe3Se2", "space_group": "C2/m", "share_of_atoms": 0.587, "formation_energy_eV_per_atom": -1.702, "structure_is_from": "Alexandria"}, {"formula": "Y6SiSe5", "space_group": "C2/m", "share_of_atoms": 0.213, "formation_energy_eV_per_atom": -1.935, "structure_is_from": "Alexandria"}, {"formula": "Y8Te3", "space_group": "C2/m", "share_of_atoms": 0.147, "formation_energy_eV_per_atom": -0.882, "structure_is_from": "the Materials Project"}, {"formula": "Y2TeSe", "space_group": "P6_3/mmc", "share_of_atoms": 0.053, "formation_energy_eV_per_atom": -1.85, "structure_is_by_analogy": true}], "energy_above_that_mixture_meV_per_atom": 63}, "structure": {"cell": {"a": 8.28, "c": 20.872}, "sites": [["Y", "6c", 0, 0, 0.2609], ["Y", "18h", 0.1638, 0.8362, 0.0738], ["Si", "3a", 0, 0, 0], ["Te", "9d", 0.5, 0, 0.5], ["Se", "9e", 0.5, 0, 0]], "relaxed_in": "r²SCAN+rVV10", "before_relaxation": {"source": "a calculated one from the Alexandria database", "space_group": "R-3m", "cell": {"a": 8.321, "c": 21.054}, "sites": [["Y", "6c", 0, 0, 0.2611], ["Y", "18h", 0.1631, 0.8369, 0.0734], ["Si", "3a", 0, 0, 0], ["Te", "9d", 0.5, 0, 0.5], ["Se", "9e", 0.5, 0, 0]]}}, "notes_on_the_results": {"notes": ["Through its 3 Te and 3 Se, Y1 shares edges with 12 Y, and corners with 6 Y (Y–Se/Te–Y 180°). Through its 2 Te and 2 Se, Y2 shares edges with 4 Y, and corners with 12 Y (Y–Se/Te–Y 83 to 180°). That count leaves out Si.", "No lower state came from starting with parallel spins."], "on_the_method": {"known_error": "On compounds with a large volume per atom in our tests, it missed measured formation enthalpies by 0.06 eV per atom and volumes by 1.7% on average. Its competing phases and elements may have used any of our builds. Put on one zero, their energies agreed within 0.13 meV per atom in nine of ten, but about one magnetic run in fifty ended in another state."}}, "run_times": {"relaxation_and_ground_state": ["The learned potential PET-MAD, first guess at the structure, which DFT may not use (15 atoms): 8 s on 4 vCPUs (AMD EPYC).", "r²SCAN+rVV10 single point, 2 runs (15 atoms): 17 s (108 k-points, light settings) and 20 s (3×3×3 k-mesh, spin-polarised) on 4 vCPUs.", "r²SCAN+rVV10 single point, 3 runs (15 atoms): from 9 s (6×6×6 k-mesh) to 11 s (108 k-points, spin-polarised, light settings) on 16 vCPUs (AMD EPYC), summing to 31 s.", "r²SCAN+rVV10 relaxation (15 atoms, 98 k-points, 6 steps): 17 s on 16 vCPUs (AMD EPYC).", "r²SCAN+rVV10 single point with band energies (15 atoms, 5×5×5 k-mesh, bands at 65 k-points): 12 s on 16 vCPUs (AMD EPYC).", "r²SCAN+rVV10 single point with density of states (15 atoms, 4×4×4 k-mesh, 8×8×8 k-mesh for the density of states): 8 s on 16 vCPUs (AMD EPYC).", "r²SCAN+rVV10+SOC single point with density of states (15 atoms, 4×4×4 k-mesh, 8×8×8 k-mesh for the density of states): 46 s on 16 vCPUs (AMD EPYC).", "Together these used 33 vCPU-minutes."]}}